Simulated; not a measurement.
{"formula": "Sc2(SeO3)2(SeO4)", "space_group": "P2_1/c", "property": "spin–orbit splittings at the band edges", "method": {"name": "r²SCAN with spin–orbit coupling", "program": "dft", "known_error": "In our tests on 11 semiconductors with no atom heavier than tellurium, r²SCAN's split-off energies were typically 5% under the measured ones (in Carrier and Wei, arXiv:cond-mat/0403409), while its gaps are usually too narrow, and its spin splittings have had only one test against measurement (Sakano et al., arXiv:1205.3005)."}, "notes": ["The bands, and so the gap, were made self-consistent with spin–orbit coupling, with no atom moved.", "The crystal has an inversion, which with time reversal keeps every level twofold, so no band's spins are split.", "Coordinates of k are in the reciprocal axes of the conventional cell.", "The remaining notes are on the crystal's structure and ground state.", "The gap in r²SCAN is typically 20 to 30% too narrow, by our tests."], "structure": {"cell": {"a": 6.555, "b": 10.881, "c": 12.775, "beta": 104.01}, "sites": [["Sc", "4e", 0.1991, 0.1602, 0.409], ["Sc", "4e", 0.2688, 0.7093, 0.5368], ["Se", "4e", 0.1397, 0.6478, 0.7794], ["Se", "4e", 0.2869, 0.1039, 0.0454], ["Se", "4e", 0.3207, 0.5304, 0.1491], ["O", "4e", 0.0701, 0.1954, 0.0011], ["O", "4e", 0.0808, 0.2208, 0.7714], ["O", "4e", 0.0896, 0.5089, 0.815], ["O", "4e", 0.1236, 0.6305, 0.0864], ["O", "4e", 0.2294, 0.5282, 0.4784], ["O", "4e", 0.2734, 0.725, 0.8833], ["O", "4e", 0.2901, 0.6357, 0.6934], ["O", "4e", 0.3121, 0.0743, 0.5531], ["O", "4e", 0.4124, 0.1808, 0.9611], ["O", "4e", 0.4913, 0.1319, 0.3688]], "relaxed_in": "r²SCAN", "starting_structure": "a measured one from the Crystallography Open Database"}, "values": {"r²SCAN_gap_without_the_coupling_eV": 4.48, "r²SCAN_gap_with_the_coupling_eV": 4.48, "valence_top_at": "near k = (0.08, 0, −0.5)", "conduction_bottom_at": "near k = (0, 0.33, 0)", "valence_spin_splitting_meV": 0, "valence_spin_splitting_coefficient_α_eV_Å": 0, "conduction_spin_splitting_meV": 0, "conduction_spin_splitting_coefficient_α_eV_Å": 0}, "ground_state": {"method": "r²SCAN", "program": "dft", "energy_above_hull_meV_per_atom": 0, "magnetic_order": "none"}, "notes_on_the_results": {"notes": ["Without the coupling, neither edge is a threefold level that lies clear of the other bands, so no split-off energy is given."]}, "run_times": {"this_property": ["r²SCAN+SOC single point with band energies (60 atoms, 16 k-points, with a search for the band edges over many further k-points): 2.0 min on 16 vCPUs (AMD EPYC)."]}}